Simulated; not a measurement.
{"formula": "La4N2Se3", "space_group": "C2/m", "property": "Bader charges", "method": {"name": "r²SCAN+rVV10, with Bader's analysis of the density", "program": "our DFT code", "known_error": "In our tests on over 100 crystals, our DFT code's and VASP's mean charges of an element differed by 0.01 e in the median, and by about 0.3 e at most, in perchlorates, where our DFT code's match a calculation with all the electrons."}, "notes": ["Sites are numbered by element in the order of the structure's list, and are given only where an element's atoms differ by 0.05 e or more.", "A Bader charge is not an oxidation state: in a salt it's usually smaller, and in an alloy it also counts how the atoms share the space.", "Our own script averages the atoms' charges, and gives any maximum of the density on a bond between two like atoms of a non-metal or metalloid to those atoms.", "The remaining notes are on the crystal's structure and ground state.", "The gap in r²SCAN+rVV10 is typically 20 to 30% too narrow, by our tests."], "caution": "The crystal's structure or ground state is in some doubt; see the notes after the results.", "structure": {"cell": {"a": 13.732, "b": 4.157, "c": 9.704, "beta": 124.32}, "sites": [["La", "4i", 0.1131, 0, 0.3967], ["La", "4i", 0.3086, 0, 0.8698], ["N", "4i", 0.3084, 0, 0.6423], ["Se", "2a", 0, 0, 0], ["Se", "4i", 0.384, 0, 0.2664]], "relaxed_in": "r²SCAN+rVV10", "starting_structure": "a guess, made by putting other elements into another crystal's structure, and relaxing or resizing it with learned potentials"}, "values": {"mean_charges_e": {"La": 1.83, "N": -1.67, "Se": -1.33}, "charges_of_unlike_sites_e": {"La1": 1.89, "La2": 1.77, "Se1": -1.29, "Se2": -1.35}, "mean_basin_volumes_Å3": {"La": 22.1, "N": 16.6, "Se": 35.8}}, "ground_state": {"method": "r²SCAN+rVV10", "program": "our DFT code", "energy_above_hull_meV_per_atom": 20, "magnetic_order": "none"}, "notes_on_the_results": {"notes": ["The remaining notes are on the crystal's structure and ground state.", "The crystal lies 20 meV per atom above another structure of this formula, one built by analogy with a form of Ce₄N₂Se₃, in space group Pnma.", "Another structure of this formula, one from the Materials Project in space group C2/c, lies 18 meV per atom below the crystal."]}, "run_times": {"this_property": ["Our DFT code, r²SCAN+rVV10 single point with Bader charges (9 atoms, 200 k-points): 10 s on 16 vCPUs (AMD EPYC)."]}}